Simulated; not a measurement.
{"formula": "HgCr(SeO4)2", "space_group": "C2/m", "property": "refractive index and optical absorption", "method": {"name": "r²SCAN by independent particles, moved to HSE06's gap, without excitons, local fields, phonons or spin–orbit coupling", "program": "dft", "known_error": "We have no test on magnets, and in our tests on 54 other crystals with direct gaps over 1.2 eV, it missed the refractive index measured below the gap by 3% on average."}, "notes": ["HSE06 can hold up moments and open a false gap in a compound that is really a metal, as many with one d electron or a mixed valence are.", "The onsets share the error of HSE06's gap. In our tests on 44 magnetic insulators of 3d metals, HSE06 missed the measured gap, mostly an edge of absorption, by 0.7 eV on average, and was usually too wide.", "The remaining notes are on the crystal's structure and ground state.", "r²SCAN can choose the wrong magnetic order, or give one to a crystal that really has none."], "caution": "Some of these results are doubtful; see the notes after them.", "structure": {"cell": {"a": 8.264, "b": 5.388, "c": 7.749, "beta": 84.67}, "sites": [["Hg", "2a", 0, 0, 0], ["Cr", "2c", 0, 0, 0.5], ["Se", "4i", 0.3737, 0, 0.2969], ["O", "4i", 0.2371, 0, 0.4663], ["O", "4i", 0.3089, 0, 0.1066], ["O", "8j", 0.0068, 0.2523, 0.6854]], "relaxed_in": "r²SCAN", "starting_structure": "a calculated one from the Alexandria database"}, "values": {"refractive_index_at_long_wavelengths": 2.1, "electronic_permittivity": 4.41, "refractive_index_at_589_nm": 1.97, "refractive_index_at_589_nm_by_polarisation": {"nearly perpendicular to the ac plane": 1.59, "at 16° from a": 1.98, "at 8° from c": 2.28}, "birefringence_at_long_wavelengths": 0.158, "birefringence_at_589_nm": 0.688, "abbe_number": null, "onset_of_direct_absorption_at_1_per_μm_eV": 1.5, "onset_above_band_gap_eV": 0.34, "onset_of_direct_absorption_at_10_per_μm_eV": 1.56, "direct_absorption_at_589_nm_per_μm": 0, "efficiency_of_an_ideal_solar_cell_0.5_μm_thick_by_direct_absorption_percent": 14.6}, "ground_state": {"method": "r²SCAN", "program": "dft", "energy_above_hull_meV_per_atom": 123, "magnetic_order": "antiferromagnetic"}, "notes_on_the_results": {"notes": ["Every transition is moved up by 0.78 eV, which makes the least direct gap 1.50 eV, as in HSE06. The band gap in HSE06 is 1.16 eV, and without phonons nothing is absorbed between the two.", "The transition across r²SCAN's least direct gap is weak: its Kane energy 2|p|²/m is 0.11 eV, as a mean over polarisations. The first transition at that point whose mean Kane energy is 1 eV or more lies 2.92 eV higher. But absorption is strong just above that gap, so the transition across the least direct gap doesn't describe the edge.", "The polarisations' onsets lie close together: their spread, from where one reaches 1 per μm to where all do, is 0.07 eV.", "Up to 9 eV, the mean ε₂, smoothed by 0.1 eV, has peaks of 3.2 at 1.7 eV, 1.9 at 2.8 eV, 2.1 at 4.4 eV and 3.8 at 6.8 eV.", "The mean index rises by 0.6568 from 656 to 486 nm, for an Abbe number of 1.5, which doesn't count, since the crystal absorbs at or near those wavelengths.", "Sunlight (AM1.5G) offers 41.9 mA/cm² above the band gap of 1.16 eV, of which a film 500 nm thick on a mirror, with no reflection at its front, absorbs 18.8 by direct transitions. With only the radiative loss of a perfect absorber with that gap, a film's efficiency would be 14.6%. With so indirect a gap a real film also absorbs with a phonon's help, as silicon does, and could be far more efficient. That is as uncertain as the absorption near the edge.", "The shift exceeds the gap that it corrects, so the strength of the absorption near the edge is uncertain. Where that absorption is strong, the index is uncertain too, even at long wavelengths. In a magnet one shift for all transitions is crude, and those within an ion's own shell, which colour many such crystals, are missing. Its magnetic order, with its orbitals, has less symmetry than the given structure, and so adds to any difference between polarisations. Domains, or warmth, would average that part out. If p, d or f levels of Hg form a band edge, spin–orbit coupling mixes them, which can brighten a weak or forbidden transition, though not one that parity forbids.", "The remaining notes are on the crystal's structure and ground state.", "In its magnetic order, a distortion shifts atoms by up to 0.02 Å, which is averaged out in the structure that is given.", "Without a U, the gap in r²SCAN of a compound with moments on an open d shell can be several times too narrow."]}, "run_times": {"this_property": ["HSE06 single point with band energies (24 atoms, 30 k-points, bands at 9 k-points, spin-polarised): 47 s on 16 vCPUs (AMD EPYC).", "r²SCAN single point with independent-particle optics (24 atoms, 112 k-points, 56-point k-mesh for the optics, 197 bands, k·p interpolation between the k-points, spin-polarised): 1.7 min on 16 vCPUs (Intel Xeon).", "r²SCAN single point with independent-particle optics (24 atoms, 112 k-points, 1 k-point for the optics, 42 empty bands, spin-polarised): 29 s on 16 vCPUs (AMD EPYC).", "Together these used 47 vCPU-minutes."]}}